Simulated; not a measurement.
{"material": "amorphous Si₅₄Y₂₆Mg₂₀ oxide", "family": "silicate glasses and oxynitrides", "design": {"base": "Si", "second": "Mg", "second_percent": 20, "third": "Y", "third_percent": 26, "fourth": null, "fourth_percent": 0, "nitrogen": 0}, "nominal_atomic_percent": {"Mg": 7.49, "O": 62.55, "Si": 20.22, "Y": 9.74}, "method": "One cell of this glass, which learned potentials quenched from the melt and DFT then relaxed. One cell's values scatter about the glass's. Springs kept the hot anions from pairing. So fast a quench leaves more disorder than a real glass has, and the composition may really crystallise or unmix. VASP then calculated the cells in r²SCAN+rVV10 at one k-point, without spin. A cell counts as relaxed if no force is over 0.15 eV/Å. A learned potential proposes how the ions follow a strain or a field, and directions in which it slides are pinned. That can leave one cell's modulus a fifth too high. The moduli are Voigt's averages, an upper bound. Neighbours are counted within 1.32 times the cation's usual distance to its three nearest anions, and their means are over the cations. The mean bond length averages each kind of bond's median. The formation energy is from the elements' crystals and molecules, whose runs had their own cutoff and k-meshes, with no correction. The electrons' responses are plain r²SCAN's. The spectrum is of independent electrons on a finer mesh, with the empty bands raised by HSE06's shift. Tauc's line is fitted where α is 30,000 to 200,000 per cm, and no gap is given where it ends well below the cells' lowest transitions. The index is at 633 nm, from ε∞ in a finite field, with that spectrum's dispersion.", "check_against_measurements": {"summary": "Against measurements on dense films and bulk glasses of oxides and oxynitrides, this method's mean error, and its root-mean-square error in a change, were: density 1% low and 5% (45 cases); Young's modulus 18% low and 21% (29 cases); index 1% high and 3% (34 cases); dielectric constant κ 3% low and 37% (76 cases); Tauc gap 13% low and 23% (31 cases, and 1 with no value). Over amorphous materials of all sorts, they were 1% high and 2% for 50 bond lengths, and 1% high and 13% for 53 coordination numbers. No formation energy or thermal conductivity was compared.", "properties": {"density": {"bar": "met", "least_change_taken_as_resolved": "12%"}, "Young's modulus": {"bar": "missed, with an error in a change of 21% (23% among films), against a bar of 11% and 64% for predicting no change", "least_change_taken_as_resolved": "26%"}, "refractive index": {"bar": "missed, with an error in a change of 4.1% among films, against a bar of 3.5% and 19% for predicting no change", "least_change_taken_as_resolved": "7%"}, "dielectric constant κ": {"bar": "missed, with an error in a change of 37% (45% among films), against a bar of 15% and 90% for predicting no change", "least_change_taken_as_resolved": "57%"}, "Tauc gap": {"bar": "missed, with an error in a change of 23%, against a bar of 9% and 39% for predicting no change", "least_change_taken_as_resolved": "26%"}, "mean bond length": {"bar": "missed, with an error in a change of 2.7% among films, against a bar of 2% and 22% for predicting no change", "least_change_taken_as_resolved": "4%"}, "mean coordination number": {"bar": "missed, with an error in a change of 13% (15% among films), against a bar of 10% and 69% for predicting no change", "least_change_taken_as_resolved": "17%"}}}, "atoms_in_the_cell": {"Mg": 7, "O": 62, "Si": 20, "Y": 10}, "density_g_per_cm3": 3.424, "youngs_modulus_gpa": 94.668, "mean_coordination": 4.73, "mean_bond_length_angstrom": 1.937, "formation_energy_ev_per_atom": -3.241, "static_dielectric_constant": 8.118, "refractive_index": 1.678, "tauc_gap_ev": 6.492, "bulk_modulus_gpa": 77.366, "shear_modulus_gpa": 36.521, "electronic_dielectric_constant": 2.771, "hse06_gap_between_levels_at_gamma_ev": 5.719, "failures": [], "structure_from_the_learned_potential": {"cubic_cell_side_angstrom": 10.861, "positions_angstrom": {"Mg": [[8.011, 10.268, 5.95], [0.305, 8.394, 10.244], [3.576, 7.11, 9.297], [5.287, 9.941, 10.004], [0.596, 0.27, 1.773], [8.928, 9.855, 8.615], [3.882, 4.654, 6.742]], "O": [[6.859, 6.24, 4.104], [7.7, 7.363, 9.251], [10.242, 5.434, 10.31], [10.01, 2.93, 8.842], [1.036, 10.285, 0.013], [6.943, 7.565, 0.97], [4.402, 9.65, 0.893], [4.423, 3.378, 10.655], [9.451, 0.485, 9.742], [5.445, 3.89, 5.674], [4.406, 10.66, 7.062], [1.741, 10.65, 6.755], [3.029, 10.365, 9.16], [5.988, 9.873, 5.081], [9.523, 0.337, 1.979], [2.652, 8.522, 4.76], [7.757, 5.305, 1.822], [0.677, 2.671, 6.858], [7.362, 9.696, 10.314], [9.388, 8.166, 0.396], [2.913, 1.241, 0.263], [5.255, 8.254, 8.917], [4.648, 1.78, 2.035], [1.643, 4.606, 0.506], [7.099, 0.309, 2.445], [4.361, 0.906, 4.572], [5.561, 4.459, 2.753], [5.537, 0.95, 10.585], [7.964, 3.787, 4.055], [5.235, 3.073, 8.066], [9.141, 0.769, 7.248], [1.371, 1.578, 9.114], [2.359, 8.507, 2.062], [0.675, 4.834, 5.189], [0.483, 2.253, 4.45], [0.896, 7.393, 6.399], [10.485, 8.688, 8.465], [9.466, 6.124, 4.187], [6.367, 4.811, 9.952], [8.326, 9.062, 3.428], [3.52, 6.433, 5.902], [9.821, 9.241, 6.042], [6.439, 6.972, 6.818], [9.367, 6.739, 7.032], [7.679, 2.216, 9.273], [1.599, 6.851, 9.836], [0.77, 9.953, 3.505], [6.341, 1.4, 6.297], [0.817, 7.102, 3.496], [8.862, 0.582, 4.451], [3.027, 8.436, 7.437], [7.682, 3.701, 7.06], [0.067, 4.64, 2.648], [8.531, 2.835, 1.033], [1.353, 4.338, 8.823], [7.339, 9.344, 7.56], [4.093, 5.264, 8.684], [3.997, 7.055, 0.474], [2.808, 3.412, 5.627], [4.794, 8.125, 2.887], [0.616, 2.316, 1.673], [2.573, 3.839, 2.809]], "Si": [[1.316, 3.769, 1.85], [6.648, 7.972, 8.102], [4.414, 1.85, 0.437], [0.734, 2.903, 8.457], [5.234, 0.307, 5.785], [10.328, 8.004, 6.992], [2.003, 0.429, 10.073], [7.856, 8.195, 10.658], [8.495, 10.61, 3.099], [6.284, 3.001, 6.77], [3.882, 8.264, 1.527], [1.583, 8.565, 3.486], [5.044, 4.105, 9.306], [2.973, 10.09, 7.547], [9.027, 1.604, 8.64], [1.222, 3.307, 5.439], [7.07, 4.821, 3.231], [0.114, 5.686, 3.937], [0.963, 5.372, 10.091], [2.443, 7.616, 6.134]], "Y": [[5.135, 10.578, 2.817], [8.094, 5.52, 5.953], [9.542, 2.597, 2.919], [5.669, 5.746, 0.939], [8.511, 4.167, 10.23], [7.784, 0.93, 0.304], [5.335, 7.579, 4.951], [4.216, 3.065, 3.862], [8.723, 7.264, 2.408], [0.011, 0.341, 5.654]]}}, "structure_relaxed_by_dft": {"cubic_cell_side_angstrom": 10.822, "positions_angstrom": {"Mg": [[7.989, 9.711, 5.599], [0.285, 8.398, 10.216], [3.553, 7.109, 9.214], [5.246, 9.92, 9.929], [0.592, 0.288, 1.743], [8.893, 9.928, 8.472], [3.897, 4.624, 6.735]], "O": [[6.838, 6.223, 4.034], [7.652, 7.311, 9.233], [10.223, 5.475, 10.356], [10.017, 2.985, 8.919], [1.019, 10.253, 10.816], [6.923, 7.611, 0.989], [4.357, 9.615, 0.864], [4.383, 3.37, 10.613], [9.412, 0.511, 9.747], [5.477, 3.916, 5.656], [4.411, 10.601, 7.041], [1.73, 10.607, 6.724], [3.024, 10.316, 9.123], [5.938, 9.768, 5.031], [9.481, 0.295, 1.962], [2.613, 8.459, 4.731], [7.764, 5.305, 1.774], [0.673, 2.731, 6.866], [7.322, 9.688, 10.195], [9.349, 8.184, 0.421], [2.895, 1.226, 0.289], [5.24, 8.237, 8.853], [4.651, 1.768, 2.035], [1.676, 4.632, 0.538], [7.049, 0.213, 2.414], [4.352, 0.88, 4.556], [5.548, 4.44, 2.696], [5.505, 0.957, 10.519], [7.929, 3.762, 4.025], [5.242, 3.075, 8.042], [9.208, 0.853, 7.282], [1.413, 1.608, 9.075], [2.299, 8.474, 2.022], [0.719, 4.843, 5.163], [0.487, 2.252, 4.462], [0.892, 7.296, 6.43], [10.405, 8.669, 8.444], [9.404, 6.087, 4.189], [6.344, 4.817, 9.951], [8.296, 9.022, 3.559], [3.485, 6.364, 5.859], [9.849, 9.154, 5.998], [6.383, 6.908, 6.766], [9.301, 6.68, 7.021], [7.671, 2.282, 9.298], [1.596, 6.885, 9.803], [0.771, 9.965, 3.478], [6.308, 1.399, 6.265], [0.737, 7.118, 3.467], [8.806, 0.565, 4.445], [3.027, 8.387, 7.388], [7.715, 3.636, 7.025], [0.057, 4.629, 2.645], [8.472, 2.815, 1.111], [1.379, 4.382, 8.824], [7.366, 9.237, 7.426], [4.093, 5.264, 8.644], [3.942, 7.033, 0.412], [2.833, 3.375, 5.633], [4.726, 8.017, 2.827], [0.613, 2.323, 1.665], [2.562, 3.83, 2.848]], "Si": [[1.32, 3.773, 1.862], [6.63, 7.915, 8.047], [4.392, 1.85, 0.439], [0.757, 2.948, 8.463], [5.247, 0.275, 5.762], [10.289, 7.927, 6.999], [2.001, 0.432, 10.03], [7.831, 8.205, 10.601], [8.458, 10.561, 3.088], [6.291, 2.977, 6.745], [3.812, 8.228, 1.476], [1.541, 8.557, 3.459], [5.033, 4.105, 9.287], [2.967, 10.044, 7.505], [9.029, 1.674, 8.668], [1.242, 3.311, 5.436], [7.061, 4.796, 3.175], [0.099, 5.674, 3.929], [0.98, 5.406, 10.093], [2.417, 7.553, 6.107]], "Y": [[5.069, 10.511, 2.798], [8.027, 5.46, 5.929], [9.513, 2.564, 2.958], [5.637, 5.804, 0.941], [8.489, 4.207, 10.316], [7.736, 0.933, 0.311], [5.253, 7.472, 4.892], [4.23, 3.047, 3.858], [8.703, 7.251, 2.406], [10.773, 0.39, 5.706]]}}, "run_times": ["melt and quench on the learned potential PET-MAD-S 1.6 (with VASP's single points, to correct its pressure), 6 runs (99 to 104 atoms): 5,531 to 14,059 s each on 4 vCPUs (AMD EPYC).", "r²SCAN+rVV10 relaxation in VASP, 6 runs (99 to 104 atoms): 441 to 706 s each on 16 vCPUs (AMD EPYC, Intel Xeon).", "r²SCAN response to a field in VASP, 4 runs (99 to 104 atoms): 1,438 to 1,823 s each on 16 vCPUs (AMD EPYC).", "r²SCAN+rVV10 force constants in VASP, 4 runs (99 to 104 atoms): 490 to 1,297 s each on 16 vCPUs (AMD EPYC, Intel Xeon).", "r²SCAN+rVV10 elastic constants in VASP, 6 runs (99 to 104 atoms): 788 to 1,191 s each on 16 vCPUs (AMD EPYC, Intel Xeon).", "HSE06 levels in VASP, 4 runs (99 to 104 atoms): 170 to 286 s each on 16 vCPUs (AMD EPYC).", "r²SCAN optical spectrum in VASP, 4 runs (99 to 104 atoms): 495 to 800 s each on 16 vCPUs (AMD EPYC)."]}